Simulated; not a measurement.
{"material": "amorphous SiO₂/largely crystalline HfO₂ with an oxide layer of 50% Lu and 50% Pa", "family": "dipole layers between amorphous silica and largely crystalline hafnia", "design": {"dopant": "Lu", "codopant": "Pa", "share": 50}, "added_cations_1e14_per_cm2": {"Lu": 3.63, "Pa": 3.63}, "method": "Learned potentials made this structure. NEP89 quenched the two films, and PET-MAD relaxed them, and then, with every mass set to 25 u, melted the middle of the stack at 5000 K, held it at 3200 K for 4.5 ps, cooled it to 1400 K in 9 ps and then to 100 K, and relaxed it. r²SCAN at 500 eV (PAW, Γ point, dipole correction) then relaxed it for up to 12 steps, towards 0.12 eV/Å. Atoms tagged 0 stayed where the potentials put them, and those tagged 2 moved as one body. The undoped stacks' and crystalline oxides' values were calculated beforehand in the DFT code, with the same PAW files. A threshold shift is the vacuum step of a blank, which is the same stack with a layer of HfO₂, less this stack's.", "check_against_measurements": "This method missed its check: for six elements, differences between mean shifts were 0.32 V off, where 0.25 was allowed and predicting no change gives 0.44. That supports a large change's direction, and not its size. The other quantities are unchecked. No measured shift was compared for Lu. No measured shift was compared for Pa.", "limits": "There is no silicon channel, gate metal or fixed charge, and the layer was put at the interface by hand. The potentials have no explicit long-range electrostatics. PET-MAD's energies favour large dipoles more than r²SCAN's do, so it probably exaggerates differences between layers. The slab's free faces can set its gap. The melt's height is fixed by an assumed volume for each oxide, which the added thickness mostly repeats.", "note": "This is one small glass. Its step scatters from glass to glass by 0.6 to 1.2 V, depending on the layer, so only the mean of many is a prediction. A state's shares are as the DFT code divides it among the atoms, and another division would give other shares.", "zero_of_the_shifts": "The blank only adds HfO₂ to HfO₂, which should shift nothing, yet its vacuum step lies 0.26 ± 0.05 V from that of the stack with no layer, for an unknown cause. So the zero of these shifts is unsure by about that much, and those from the blank were mostly more negative than the measured ones.", "threshold_shift_of_all_cells_V": {"mean": 0.011, "standard_error": 0.061, "cells": 128, "mean_from_the_stack_with_no_layer": 0.276}, "r2SCAN": {"vacuum_step_hafnia_less_silica_eV": -0.658, "slab_gap_eV": 2.752, "highest_filled_state_shares": {"O": 0.95, "Si": 0.0, "Hf": 0.05, "Lu": 0.0, "Pa": 0.0}, "lowest_empty_state_shares": {"O": 0.12, "Si": 0.0, "Hf": 0.01, "Lu": 0.0, "Pa": 0.87}, "threshold_shift_V": -0.637, "largest_force_left_eV_per_angstrom": 0.156, "dopants": {"Lu": {"effective_coordination_number": 5.46, "oxygen_bond_angstrom": 2.205, "share_of_its_oxygens_on_Si": 0.73, "share_of_its_oxygens_on_Hf": 0.5}, "Pa": {"effective_coordination_number": 4.75, "oxygen_bond_angstrom": 2.128, "share_of_its_oxygens_on_Si": 0.2, "share_of_its_oxygens_on_Hf": 0.75}}, "Si_O_Si_bridges": 38, "oxygens_on_one_Si": 21, "O_O_bonds": 0}, "structure_from_the_learned_potentials": {"cell_angstrom": [10.5, 10.5, 29.0], "elements": "O O Si O O O O Si O O O Si O O O Si O Si Si O O O O O O O Si O Si Si O O O Si O O Si O Si O Si O O O O Si O O Si O Si O O O O Si O O Si O O Si Si O O Si Si O Si Si O O O O Hf O O O O O O O O O Hf Hf O Hf Hf O O Hf O Hf O O O Hf O Hf Hf O O O O O O Hf Hf O O O Hf Hf O O Hf O Hf O O Hf O O O Hf O O O O Hf Hf O Hf O O O Hf O O O O Hf Hf Lu O Pa O O Pa O O O O O O O O Pa O O Lu O O O Lu Pa Lu", "tags": "100010011000011001001011001001101010111110011001111100111000010011110011221211122212221211122112112121212221221112121211222212211112221121112121111111111111111111111111", "positions_angstrom": [[6.302, 9.047, 9.771], [10.329, 9.98, 5.31], [3.38, 1.358, 6.013], [6.757, 5.049, 8.207], [0.91, 9.739, 9.738], [6.169, 8.656, 5.51], [4.841, 9.188, 7.692], [2.864, 6.266, 13.859], [5.366, 5.534, 15.178], [3.032, 5.545, 5.085], [8.821, 7.913, 5.386], [7.364, 7.682, 6.053], [7.902, 3.769, 6.238], [7.923, 7.199, 10.27], [3.16, 7.134, 15.16], [0.332, 0.782, 6.128], [10.494, 8.426, 7.418], [4.271, 2.025, 9.002], [10.331, 9.633, 8.507], [9.469, 2.91, 8.234], [7.035, 0.91, 11.608], [4.723, 3.605, 8.834], [5.387, 5.551, 10.496], [5.448, 0.873, 9.086], [10.488, 4.592, 6.53], [1.016, 7.548, 5.119], [10.18, 3.324, 9.7], [3.54, 8.05, 5.747], [9.413, 3.357, 6.673], [4.371, 5.262, 11.746], [9.619, 4.493, 10.891], [0.295, 0.471, 7.732], [0.955, 2.603, 10.386], [10.304, 8.426, 5.788], [4.149, 6.476, 12.805], [1.853, 0.997, 5.692], [2.21, 8.985, 10.538], [7.999, 5.689, 12.631], [3.849, 9.807, 17.009], [9.119, 2.004, 10.441], [8.158, 4.183, 16.503], [9.912, 2.078, 5.806], [6.963, 6.157, 5.749], [6.884, 3.353, 10.246], [0.7, 4.724, 9.015], [3.625, 4.202, 5.851], [1.872, 6.428, 7.25], [2.596, 4.672, 14.209], [7.63, 8.369, 9.175], [3.661, 9.529, 10.044], [5.958, 4.419, 9.465], [9.615, 3.575, 16.218], [3.558, 1.579, 7.62], [3.666, 2.724, 5.161], [8.29, 0.911, 18.9], [5.012, 9.813, 9.172], [3.468, 1.828, 10.344], [4.324, 0.111, 5.546], [2.386, 6.914, 5.766], [5.187, 4.408, 6.218], [7.48, 7.823, 7.652], [8.215, 7.178, 11.871], [4.714, 9.126, 6.091], [2.556, 3.998, 7.074], [7.299, 8.104, 12.857], [9.025, 4.378, 12.46], [7.68, 2.292, 11.145], [3.723, 1.91, 13.617], [6.7, 4.818, 6.595], [1.29, 4.928, 7.486], [2.019, 7.459, 10.202], [8.867, 9.472, 9.183], [6.461, 5.67, 23.851], [1.21, 8.424, 22.09], [2.26, 2.208, 17.588], [1.202, 5.696, 21.899], [6.273, 9.708, 20.087], [1.247, 1.617, 12.897], [1.539, 6.877, 13.101], [4.714, 8.426, 22.079], [4.713, 0.451, 21.894], [6.461, 0.42, 23.846], [4.459, 5.302, 18.006], [2.958, 5.671, 23.845], [9.963, 9.544, 22.388], [8.209, 1.707, 23.483], [0.599, 8.626, 17.234], [8.209, 6.956, 23.481], [2.285, 0.81, 14.426], [2.849, 4.892, 11.25], [3.487, 8.312, 17.556], [4.71, 1.709, 23.477], [4.709, 3.174, 22.088], [9.952, 10.176, 16.345], [8.562, 8.971, 17.297], [9.96, 8.109, 23.915], [8.252, 5.802, 16.044], [4.606, 0.287, 19.736], [6.458, 8.111, 23.902], [4.723, 4.087, 19.468], [4.71, 6.961, 23.472], [7.14, 7.077, 19.091], [6.458, 2.861, 23.912], [5.267, 10.165, 17.783], [1.206, 3.172, 22.088], [9.958, 5.667, 23.851], [8.216, 8.421, 22.09], [9.805, 7.109, 16.696], [9.956, 4.291, 22.381], [9.957, 2.859, 23.908], [0.029, 9.751, 19.913], [6.076, 7.855, 16.466], [8.106, 5.422, 19.61], [2.957, 4.292, 22.381], [9.796, 4.208, 20.235], [2.964, 8.11, 23.902], [0.768, 4.169, 15.283], [9.964, 0.418, 23.86], [0.266, 8.51, 13.41], [3.09, 9.632, 20.247], [2.958, 2.86, 23.908], [2.963, 9.543, 22.377], [8.216, 0.445, 21.903], [4.712, 5.696, 21.895], [4.02, 2.689, 16.43], [1.209, 1.707, 23.48], [2.965, 0.419, 23.844], [7.788, 4.193, 18.069], [1.659, 4.158, 17.41], [8.655, 0.572, 15.176], [4.42, 6.693, 16.617], [6.46, 4.292, 22.382], [8.207, 3.167, 22.088], [1.207, 6.958, 23.479], [0.626, 6.043, 15.814], [7.038, 3.464, 15.593], [8.208, 5.695, 21.899], [1.612, 8.935, 18.966], [1.775, 7.021, 19.36], [4.222, 2.192, 19.116], [1.206, 0.449, 21.899], [1.558, 2.181, 15.634], [6.467, 9.544, 22.377], [6.864, 8.814, 18.27], [0.994, 5.942, 11.052], [9.831, 7.371, 11.926], [5.079, 3.198, 14.747], [8.092, 3.052, 12.57], [9.786, 6.165, 18.522], [9.942, 1.383, 19.606], [6.106, 1.101, 14.324], [1.739, 9.495, 12.036], [0.287, 0.996, 17.569], [2.796, 0.174, 17.964], [10.276, 4.412, 13.448], [2.955, 4.426, 20.276], [9.493, 10.035, 12.627], [4.889, 3.945, 12.538], [1.117, 5.081, 19.352], [1.252, 2.45, 19.384], [0.833, 9.899, 14.806], [6.988, 6.813, 14.711], [3.672, 10.208, 15.49], [6.495, 4.337, 20.293], [9.363, 8.12, 14.866], [2.738, 2.844, 11.914], [7.545, 0.046, 13.526], [0.257, 0.752, 11.316]]}, "structure_after_r2SCAN": {"cell_angstrom": [10.5, 10.5, 29.0], "elements": "O O Si O O O O Si O O O Si O O O Si O Si Si O O O O O O O Si O Si Si O O O Si O O Si O Si O Si O O O O Si O O Si O Si O O O O Si O O Si O O Si Si O O Si Si O Si Si O O O O Hf O O O O O O O O O Hf Hf O Hf Hf O O Hf O Hf O O O Hf O Hf Hf O O O O O O Hf Hf O O O Hf Hf O O Hf O Hf O O Hf O O O Hf O O O O Hf Hf O Hf O O O Hf O O O O Hf Hf Lu O Pa O O Pa O O O O O O O O Pa O O Lu O O O Lu Pa Lu", "tags": "100010011000011001001011001001101010111110011001111100111000010011110011221211122212221211122112112121212221221112121211222212211112221121112121111111111111111111111111", "positions_angstrom": [[6.32, 9.038, 9.769], [10.329, 9.98, 5.31], [3.38, 1.358, 6.013], [6.757, 5.049, 8.207], [0.928, 9.721, 9.745], [6.169, 8.656, 5.51], [4.841, 9.188, 7.692], [2.929, 6.085, 13.748], [5.606, 5.268, 14.957], [3.032, 5.545, 5.085], [8.821, 7.913, 5.386], [7.364, 7.682, 6.053], [7.902, 3.769, 6.238], [7.957, 7.151, 10.189], [3.25, 6.759, 15.144], [0.332, 0.782, 6.128], [10.494, 8.426, 7.418], [4.28, 2.02, 8.996], [10.331, 9.633, 8.507], [9.469, 2.91, 8.234], [7.096, 0.849, 11.571], [4.723, 3.605, 8.834], [5.514, 5.544, 10.467], [5.479, 0.884, 9.058], [10.488, 4.592, 6.53], [1.016, 7.548, 5.119], [10.209, 3.306, 9.67], [3.54, 8.05, 5.747], [9.413, 3.357, 6.673], [4.456, 5.211, 11.654], [9.598, 4.467, 10.778], [0.295, 0.471, 7.732], [0.985, 2.628, 10.397], [10.304, 8.426, 5.788], [4.222, 6.391, 12.737], [1.853, 0.997, 5.692], [2.265, 9.001, 10.532], [8.117, 5.616, 12.539], [4.208, 9.523, 16.74], [9.172, 1.953, 10.409], [8.421, 3.819, 16.262], [9.912, 2.078, 5.806], [6.963, 6.157, 5.749], [6.921, 3.27, 10.171], [0.728, 4.707, 8.999], [3.625, 4.202, 5.851], [1.872, 6.428, 7.25], [2.688, 4.45, 13.888], [7.642, 8.366, 9.159], [3.702, 9.544, 10.031], [5.996, 4.374, 9.445], [9.822, 3.127, 15.875], [3.558, 1.579, 7.62], [3.666, 2.724, 5.161], [8.996, 0.454, 18.181], [5.047, 9.824, 9.158], [3.466, 1.794, 10.321], [4.324, 0.111, 5.546], [2.386, 6.914, 5.766], [5.187, 4.408, 6.218], [7.48, 7.823, 7.652], [8.326, 7.092, 11.76], [4.714, 9.126, 6.091], [2.556, 3.998, 7.074], [7.425, 8.002, 12.768], [9.115, 4.293, 12.358], [7.719, 2.228, 11.085], [3.864, 1.71, 13.45], [6.7, 4.818, 6.595], [1.29, 4.928, 7.486], [2.066, 7.473, 10.226], [8.87, 9.477, 9.177], [6.805, 5.295, 23.562], [1.555, 8.049, 21.802], [2.656, 1.916, 17.353], [1.547, 5.321, 21.611], [6.605, 9.384, 19.805], [1.287, 1.619, 12.906], [1.634, 6.798, 13.04], [5.059, 8.05, 21.79], [5.058, 0.075, 21.605], [6.805, 0.044, 23.558], [4.75, 4.986, 17.829], [3.303, 5.296, 23.556], [10.308, 9.168, 22.1], [8.553, 1.332, 23.195], [0.845, 8.348, 16.983], [8.554, 6.58, 23.192], [2.438, 0.475, 14.14], [2.958, 4.87, 11.09], [3.824, 8.045, 17.338], [5.055, 1.333, 23.189], [5.054, 2.799, 21.8], [10.049, 9.978, 16.457], [8.829, 8.468, 17.161], [10.305, 7.733, 23.627], [8.521, 5.443, 15.876], [4.923, -0.038, 19.445], [6.803, 7.736, 23.614], [5.065, 3.774, 19.28], [5.055, 6.585, 23.184], [7.375, 6.65, 18.887], [6.803, 2.486, 23.624], [5.647, 9.863, 17.469], [1.551, 2.796, 21.799], [10.302, 5.291, 23.562], [8.561, 8.045, 21.802], [10.099, 6.771, 16.496], [10.3, 3.915, 22.092], [10.302, 2.484, 23.62], [0.403, 9.43, 19.635], [6.313, 7.528, 16.274], [8.438, 5.047, 19.356], [3.301, 3.917, 22.092], [10.148, 3.833, 19.961], [3.308, 7.735, 23.613], [1.003, 3.771, 15.048], [10.308, 0.043, 23.571], [0.324, 8.383, 13.354], [3.434, 9.269, 19.979], [3.302, 2.485, 23.619], [3.308, 9.168, 22.088], [8.56, 0.07, 21.614], [5.056, 5.32, 21.607], [4.322, 2.499, 16.209], [1.553, 1.332, 23.191], [3.309, 0.044, 23.556], [8.139, 3.782, 17.841], [1.925, 3.826, 17.182], [8.716, 0.097, 15.125], [4.677, 6.334, 16.418], [6.805, 3.917, 22.094], [8.551, 2.792, 21.8], [1.552, 6.582, 23.191], [0.86, 5.621, 15.652], [7.238, 3.173, 15.382], [8.552, 5.32, 21.61], [2.012, 8.586, 18.634], [2.123, 6.686, 19.033], [4.597, 1.888, 18.889], [1.55, 0.074, 21.61], [1.897, 1.858, 15.451], [6.811, 9.168, 22.089], [7.116, 8.387, 18.059], [1.075, 5.874, 10.976], [9.932, 7.301, 11.772], [5.322, 2.948, 14.497], [8.126, 3.01, 12.5], [10.106, 5.831, 18.328], [10.424, 1.02, 19.404], [6.232, 0.894, 14.225], [1.884, 9.542, 12.058], [0.853, 0.656, 17.456], [3.25, -0.101, 17.77], [10.418, 4.292, 13.259], [3.27, 4.09, 20.009], [9.576, 9.926, 12.531], [4.954, 3.844, 12.381], [1.443, 4.744, 19.106], [1.626, 2.191, 19.171], [0.874, 9.753, 14.733], [7.289, 6.563, 14.583], [3.848, 9.895, 15.241], [6.866, 3.927, 20.031], [9.505, 7.679, 14.663], [2.794, 2.857, 11.915], [7.649, -0.172, 13.406], [0.315, 0.759, 11.308]]}, "run_times": ["melt and quench of 2 cells with the learned potential PET-MAD, 64 runs (168 atoms): 2,762 to 5,632 s each on 4 vCPUs (AMD EPYC, Intel Xeon).", "r²SCAN relaxation, 128 runs (168 atoms): 359 to 2,607 s each on 16 vCPUs (AMD EPYC, Intel Xeon).", "HSE06 single point, 4 runs (168 atoms): 468 to 1,078 s each on 16 vCPUs (AMD EPYC, Intel Xeon)."]}